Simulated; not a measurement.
{"title": "The residual resistivity of ZrSi2 (C49) with Zr on sites of Si, 2.9 for each 100 of all its sites, which is 4% of its Si sites", "composition, at.%": {"Zr": 36.3, "Si": 63.7}, "the perfect crystal": "ZrSi2 (C49), Cmcm (63)", "series": ["The residual resistivity of ZrSi2 (C49) with Zr on sites of Si", "The residual resistivity of ZrSi2 (C49) with defects, about 3 for each 100 of all the crystal's sites", "The residual resistivity of silicides with the other element on sites of Si, about 3 for each 100 of all the crystal's sites"], "method": "The Kubo–Greenwood formula, summed by our own script on the levels and velocities of plane-wave PAW DFT in VASP 6.6.1, in r²SCAN, PBEsol and LDA, all on structures that PBEsol relaxed at 400 eV on 2×2×2 k-points. Each method has one self-consistent run on each cell, on 8 other inequivalent k-points, at 400 eV, with a Gaussian smearing of 0.1 eV and the PBE PAW datasets Si and Zr_sv. The runs have no spin, and no moments were tried. A periodic cell conducts perfectly by itself, so each one's conductivity, as a mean over directions, was summed with an added scattering rate η of 0.1 to 0.5 eV (a Lorentzian's half width), and fitted to 1/(ρ + aη) + cη. The result is the cells' mean ρ, and the extrapolation is our own. The atoms are at rest, so it leaves out phonons, as well as grain boundaries, surfaces, spin–orbit coupling and localisation beyond the cell.", "structures found by": "Three supercells of different shapes each had 68 Zr and 136 Si sites. In each, 6 random Si atoms were replaced by Zr. Each cell was shaken and relaxed on the learned potential PET-MAD, and PBEsol then relaxed its atoms and its cell. The disorder is frozen in, and wasn't annealed. We didn't calculate whether the crystal would hold so much, or would hold it in this form, so a real film may instead have other defects, clusters or a second phase.", "our tests": "We compared about 680 of our results with about 3 defects for each 100 sites, in PBEsol, with the dilute limit by another method and program, which they needn't match exactly. In hosts with ample carriers, about 530 defects with no spin gave a median of 0.99 times that limit, with four fifths between 0.78 and 1.22 times, and all between 0.3 and 2.5. Another 70 weak scatterers, whose limit is under 5 µΩ·cm, gave 0.8 to 2.3 times, and 34 that were run with spin 0.2 to 1.9. In semimetals and other hosts with few carriers, 46 gave 0.1 to 3.3 times. That leaves out the cases that we call unresolved and ten whose guests lay in another place, and no larger amount was compared. The functionals share these errors, so their spread is no bound on them.", "lab check": "This method narrowly passed its lab check on crystals. r²SCAN (or PBEsol, for three with moments) was off by a factor of 1.32 on average, where our limit for passing is 1.35, against the measured residual resistivities of 21 crystals with 2 to 26% of vacancies or solutes. It gave 0.6 to 1.3 times the measured value, but 3.5 times for one nitride whose perfect crystal is unstable. It put in the right order all ten pairs that differ only in amount, and whose measured values differ by over 20%. None had interstitials or exchanged atoms, and none was of NiAl, TiN, Ru, Mo, Rh or Ir.", "doubts": ["Some of these results are doubtful; see the notes after them."], "results": {"r²SCAN": {"the residual resistivity, in µΩ·cm": 147, "the same from each cell alone, µΩ·cm": [145, 151, 144], "the same from η of 0.2 to 0.6 eV, µΩ·cm": 155, "the same for the perfect crystal, which should give zero, µΩ·cm": 5.4, "states at the Fermi level, per eV and atom": 0.25, "the perfect crystal's states there": 0.2}, "PBEsol": {"the residual resistivity, in µΩ·cm": 144, "the same from each cell alone, µΩ·cm": [147, 146, 139], "the same from η of 0.2 to 0.6 eV, µΩ·cm": 152, "the same for the perfect crystal, which should give zero, µΩ·cm": 6.1, "states at the Fermi level, per eV and atom": 0.28, "the perfect crystal's states there": 0.23}, "LDA": {"the residual resistivity, in µΩ·cm": 145, "the same from each cell alone, µΩ·cm": [148, 146, 139], "the same from η of 0.2 to 0.6 eV, µΩ·cm": 153, "the same for the perfect crystal, which should give zero, µΩ·cm": 6.2, "states at the Fermi level, per eV and atom": 0.28, "the perfect crystal's states there": 0.23}}, "the methods' range, as % of their mean": 2, "the resistivity over the number of defects for each 100 of all the sites, µΩ·cm": {"r²SCAN": 50, "PBEsol": 49, "LDA": 49}, "each element's rough share of the states at the Fermi level within the atoms' spheres, in r²SCAN, %": {"Zr": 75, "Si": 25}, "the relaxed cells, in PBEsol": {"density, g/cm³": 5.09, "the perfect crystal's density, g/cm³": 5.0, "swelling over the perfect crystal with as many sites, % by volume (unsure by 0.5 points or more)": 1.9, "the largest principal strain of any cell against the perfect crystal, at equal volumes, % (unsure by up to 2 points)": 1.2, "rms move of the atoms from their sites, Å": 0.18, "shortest and typical distance from an atom of the first element to the nearest of the second, Å": {"Zr–Zr": [2.72, 3.45], "Zr–Si": [2.53, 2.69], "Si–Si": [2.34, 2.46]}}, "the first cell": {"vectors, Å": [[-0.02, -14.488, 0.006], [3.711, 0.011, -14.852], [14.838, 0.018, 3.711]], "atoms, Å": [["Si", 5.55, -13.64, -12.06], ["Si", 5.54, -0.75, -13.92], ["Si", 5.52, -10.84, -13.91], ["Si", 5.57, -3.57, -12.05], ["Si", 3.75, -6.48, -4.68], ["Si", 3.71, -8.03, -6.52], ["Si", 3.77, -3.6, -6.49], ["Si", 3.69, -10.84, -4.65], ["Si", 3.66, -7.81, -2.73], ["Si", 3.69, -3.65, -2.88], ["Si", 3.67, -10.84, -0.91], ["Si", 7.41, -6.45, -12.01], ["Si", 3.65, -7.79, 0.89], ["Si", 7.43, -3.65, -13.84], ["Si", 7.39, -10.84, -12.05], ["Si", 5.57, -13.64, -8.36], ["Si", 5.59, -0.71, -10.22], ["Si", 5.55, -10.85, -10.21], ["Si", 5.6, -3.59, -8.37], ["Si", 5.52, -13.67, -4.65], ["Si", 5.63, -0.73, -6.5], ["Si", 5.57, -10.86, -6.51], ["Si", 5.59, -3.6, -4.64], ["Si", 5.59, -13.56, -0.92], ["Si", 5.5, -0.71, -2.72], ["Si", 5.46, -10.82, -2.87], ["Si", 5.59, -3.67, -0.95], ["Si", 9.24, -13.68, -12.05], ["Si", 5.55, -0.73, 0.9], ["Si", 5.46, -10.82, 1.01], ["Si", 9.31, -3.59, -12.07], ["Si", 7.44, -6.44, -8.36], ["Si", 7.41, -8.02, -10.19], ["Si", 7.43, -3.61, -10.22], ["Si", 7.43, -10.86, -8.35], ["Si", 7.46, -6.5, -4.69], ["Si", 7.42, -8.03, -6.52], ["Si", 7.38, -3.53, -6.5], ["Si", 7.41, -10.85, -4.67], ["Si", 7.36, -6.53, -0.94], ["Si", 7.4, -8.14, -2.76], ["Si", 7.4, -3.62, -2.78], ["Si", 11.15, -6.53, -12.06], ["Si", 7.39, -8.18, 0.91], ["Si", 7.38, -3.62, 0.89], ["Si", 11.13, -10.82, -12.02], ["Si", 9.3, -13.9, -8.29], ["Si", 9.32, -0.76, -10.27], ["Si", 9.28, -10.86, -10.19], ["Si", 9.31, -3.55, -8.46], ["Si", 9.27, -13.91, -4.73], ["Si", 9.27, -10.87, -6.52], ["Si", 9.22, -3.57, -4.55], ["Si", 9.18, -13.42, -0.92], ["Si", 9.23, -0.64, -2.67], ["Si", 9.33, -10.85, -2.84], ["Si", 9.22, -3.62, -0.95], ["Si", 13.03, -13.68, -12.07], ["Si", 9.2, -0.65, 0.78], ["Si", 9.32, -10.85, 1.0], ["Si", 12.92, -3.68, -12.38], ["Si", 11.11, -6.46, -8.31], ["Si", 11.14, -8.04, -10.18], ["Si", 11.21, -3.65, -10.26], ["Si", 11.13, -10.85, -8.34], ["Si", 11.05, -6.48, -4.65], ["Si", 11.1, -8.05, -6.5], ["Si", 11.16, -3.57, -6.48], ["Si", 11.12, -10.86, -4.64], ["Si", 11.08, -6.52, -0.91], ["Si", 11.13, -8.05, -2.81], ["Si", 11.06, -3.65, -2.71], ["Si", 11.14, -10.86, -0.92], ["Si", 14.81, -6.32, -12.04], ["Si", 11.14, -8.01, 0.98], ["Si", 11.13, -3.68, 0.79], ["Si", 11.14, -10.85, 2.79], ["Si", 13.01, -13.7, -8.34], ["Si", 13.34, -0.74, -10.25], ["Si", 13.0, -10.86, -10.18], ["Si", 12.95, -3.71, -8.08], ["Si", 12.95, -13.65, -4.58], ["Si", 12.78, -0.73, -6.41], ["Si", 12.98, -10.86, -6.5], ["Si", 12.75, -3.62, -4.63], ["Si", 12.99, -13.63, -0.96], ["Si", 13.09, -0.79, -2.72], ["Si", 12.98, -10.85, -2.79], ["Si", 12.98, -3.62, -0.96], ["Si", 12.97, -13.9, 2.85], ["Si", 13.04, -0.7, 0.84], ["Si", 12.99, -10.84, 0.95], ["Si", 12.89, -3.57, 2.72], ["Si", 14.81, -6.33, -8.34], ["Si", 14.84, -7.96, -10.19], ["Si", 14.84, -10.85, -8.33], ["Si", 14.83, -6.44, -4.55], ["Si", 14.83, -7.96, -6.49], ["Si", 14.84, -3.65, -6.29], ["Si", 14.83, -10.85, -4.64], ["Si", 14.77, -6.39, -1.03], ["Si", 14.82, -8.08, -2.77], ["Si", 14.85, -10.85, -0.91], ["Si", 14.85, -6.45, 2.79], ["Si", 14.82, -7.99, 0.91], ["Si", 14.79, -3.62, 0.92], ["Si", 14.82, -10.85, 2.79], ["Si", 16.67, -13.88, -8.4], ["Si", 16.7, -10.84, -10.2], ["Si", 16.6, -3.55, -8.28], ["Si", 16.71, -13.65, -4.58], ["Si", 16.78, -0.69, -6.41], ["Si", 16.68, -10.84, -6.49], ["Si", 16.92, -3.56, -4.67], ["Si", 1.86, -13.71, -4.66], ["Si", 1.85, -0.87, -6.5], ["Si", 1.85, -10.85, -6.49], ["Si", 1.87, -3.6, -4.69], ["Si", 1.84, -13.7, -0.92], ["Si", 1.92, -0.77, -2.81], ["Si", 1.82, -10.84, -2.78], ["Si", 1.77, -3.67, -0.94], ["Si", 3.64, -6.45, -11.99], ["Si", 3.67, -7.98, -13.89], ["Si", 3.72, -3.54, -13.89], ["Si", 3.69, -10.85, -12.06], ["Si", 3.75, -6.47, -8.38], ["Si", 3.7, -8.05, -10.2], ["Si", 3.72, -3.6, -10.22], ["Si", 3.71, -10.85, -8.35], ["Zr", 5.42, -5.71, -13.74], ["Zr", 5.55, -8.72, -12.05], ["Zr", 3.72, -12.94, -6.49], ["Zr", 3.76, -1.49, -4.65], ["Zr", 3.67, -12.95, -2.78], ["Zr", 3.69, -1.58, -0.91], ["Zr", 3.67, -5.71, -0.93], ["Zr", 7.37, -12.96, -13.91], ["Zr", 7.43, -1.49, -12.09], ["Zr", 5.57, -5.72, -10.2], ["Zr", 5.57, -8.75, -8.36], ["Zr", 5.61, -5.7, -6.52], ["Zr", 5.55, -8.73, -4.67], ["Zr", 5.67, -5.77, -2.94], ["Zr", 5.42, -8.65, -0.92], ["Zr", 5.66, -5.77, 1.08], ["Zr", 9.23, -8.72, -12.03], ["Zr", 7.43, -12.96, -10.2], ["Zr", 7.36, -1.46, -8.51], ["Zr", 7.43, -12.98, -6.51], ["Zr", 7.32, -1.44, -4.48], ["Zr", 7.39, -13.0, -2.89], ["Zr", 7.36, -1.5, -0.94], ["Zr", 7.35, -10.86, -0.95], ["Zr", 7.38, -12.98, 1.05], ["Zr", 11.21, -1.47, -12.09], ["Zr", 9.3, -5.71, -10.2], ["Zr", 9.27, -8.74, -8.35], ["Zr", 9.26, -5.64, -6.51], ["Zr", 9.27, -8.75, -4.67], ["Zr", 9.35, -1.52, -6.51], ["Zr", 9.22, -5.75, -2.78], ["Zr", 9.35, -8.72, -0.92], ["Zr", 9.22, -5.81, 0.86], ["Zr", 13.0, -8.74, -12.04], ["Zr", 11.14, -12.96, -10.2], ["Zr", 11.35, -1.5, -8.6], ["Zr", 11.11, -12.96, -6.5], ["Zr", 11.17, -1.46, -4.37], ["Zr", 11.12, -12.95, -2.78], ["Zr", 11.11, -1.49, -0.95], ["Zr", 11.16, -12.96, 0.92], ["Zr", 11.05, -1.44, 2.39], ["Zr", 12.9, -5.83, -10.18], ["Zr", 12.99, -8.74, -8.33], ["Zr", 12.94, -5.77, -6.4], ["Zr", 12.98, -8.74, -4.65], ["Zr", 12.83, -5.81, -2.78], ["Zr", 12.97, -8.76, -0.92], ["Zr", 12.97, -5.74, 0.92], ["Zr", 12.98, -8.73, 2.8], ["Zr", 14.87, -12.93, -10.2], ["Zr", 14.75, -1.43, -7.94], ["Zr", 14.26, -3.28, -10.22], ["Zr", 14.84, -12.96, -6.45], ["Zr", 14.82, -1.36, -4.69], ["Zr", 14.85, -12.93, -2.77], ["Zr", 14.88, -1.47, -0.9], ["Zr", 14.84, -3.72, -3.07], ["Zr", 14.84, -12.97, 0.93], ["Zr", 14.94, -1.49, 2.65], ["Zr", 16.69, -5.62, -10.2], ["Zr", 16.67, -8.72, -8.34], ["Zr", 16.56, -1.51, -10.21], ["Zr", 16.69, -5.7, -6.45], ["Zr", 16.68, -8.73, -4.64], ["Zr", 1.99, -5.79, -6.51], ["Zr", 1.85, -8.73, -4.64], ["Zr", 1.72, -5.76, -2.97], ["Zr", 1.82, -8.72, -0.91], ["Zr", 3.68, -12.99, -13.92], ["Zr", 3.8, -1.46, -11.94], ["Zr", 3.69, -12.95, -10.2], ["Zr", 3.8, -1.46, -8.32]]}, "notes_on_the_results": {"doubts": ["In the relaxation up to 6 of a cell's atoms on sites moved by over 0.6 Å, so many of its defects may have changed their form, and the name says only how they began."]}, "run_times": ["relaxations with the learned potential PET-MAD, and not DFT, 4 runs (204 atoms): 17 to 75 s each on 4 vCPUs (AMD EPYC, Intel Xeon).", "PBEsol relaxation, in VASP, 5 runs (204 atoms): 2,466 to 6,710 s each on 32 vCPUs (AMD EPYC, Intel Xeon).", "r²SCAN single point with optical matrix elements, in VASP, 6 runs (204 atoms): 1,566 to 3,350 s each on 32 vCPUs (AMD EPYC).", "PBEsol single point with optical matrix elements, in VASP, 6 runs (204 atoms): 1,010 to 2,945 s each on 32 vCPUs (AMD EPYC, Intel Xeon).", "LDA single point with optical matrix elements, in VASP, 6 runs (204 atoms): 1,492 to 2,380 s each on 32 vCPUs (AMD EPYC, Intel Xeon)."]}